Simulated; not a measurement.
{"formula": "HfSe3", "space_group": "P2_1/m", "property": "point defect", "of": {"defect": "Hf vacancy"}, "method": {"name": "r²SCAN+rVV10 supercell at one k-point, searched from several starting structures in PBEsol, corrected for its size, and set against HSE06's band edges", "program": "VASP 6.6.1, with our DFT code for the band edges and the permittivity, and pydefect 0.10.1 for the correction", "known_error": "This sort of defect wasn't checked systematically, but donors' levels deeper than 0.1 eV were 0.4 eV from measured ones on average, and anion vacancies' 0.6 eV; formation energies were 0.5 eV off for Schottky and Frenkel pairs, nearly all in halides, and a like calculation of neutral oxygen vacancies was 0.8 eV off."}, "notes": ["Charges from +2 to −4 were calculated, in a supercell of 48 atoms whose images lie 10.3 Å apart. There, at one mean-value k-point, away from Γ, VASP relaxed 20 defect structures with PBEsol, and then, with r²SCAN+rVV10, the best at each charge that the defect held. A relaxation stops, often at its first step in the second functional, once it is predicted to gain under 4 meV more in the first or 8 meV in the second, and that gain is counted. One that runs out of steps may have up to 50 meV left. The size correction (after Kumagai and Oba) uses a static permittivity of 6.7 to 16.5 by axis.", "The remaining notes are on the crystal's structure and ground state.", "With spin–orbit coupling a gap in r²SCAN+rVV10 is usually too narrow, so it needn't be nearer the real one than the gap without."], "caution": "Some of these results are doubtful; see the notes after them.", "structure": {"cell": {"a": 5.404, "b": 3.726, "c": 9.464, "beta": 97.66}, "sites": [["Hf", "2e", 0.214, 0.25, 0.3435], ["Se", "2e", 0.047, 0.25, 0.8259], ["Se", "2e", 0.6117, 0.25, 0.8307], ["Se", "2e", 0.7372, 0.25, 0.4469]], "relaxed_in": "r²SCAN+rVV10", "starting_structure": "a calculated one from the Materials Project"}, "values": {"host_band_gap_eV": 0.94, "stable_charges": null, "transition_levels": [{"charges": "0/-1", "above_valence_band_eV": null, "below_conduction_band_eV": null}, {"charges": "-1/-2", "above_valence_band_eV": null, "below_conduction_band_eV": null}], "formation_energy_with_fermi_level_at_valence_band_top_eV": {"0": null, "-1": 3.39, "-2": 3.96, "-3": 5.25}, "formation_energy_with_fermi_level_in_mid_gap_eV": null, "growth_for_these_energies": {"favours_the_defect": "most", "chemical_potentials_from_elements_at_0_K_eV": {"Hf": -4.69}, "in_equilibrium_with": ["elemental Se"]}, "opposite_growth": {"chemical_potentials_from_elements_at_0_K_eV": {"Hf": -4.53}, "in_equilibrium_with": ["solid HfSe₂ from the Materials Project"], "adds_to_formation_energy_eV": 0.16}, "unpaired_electrons": {"0": 0, "-1": 1, "-2": 0}}, "ground_state": {"method": "r²SCAN+rVV10", "program": "our DFT code", "energy_above_hull_meV_per_atom": 0, "magnetic_order": "none"}, "notes_on_the_results": {"notes": ["Aligned by the mean electrostatic potential, HSE06's valence-band top lies 0.20 eV below r²SCAN+rVV10's, and its conduction-band bottom 0.22 eV above r²SCAN+rVV10's, whose gap is 0.52 eV with the supercell's settings. These values leave out spin–orbit coupling, which narrows the ground state's gap by 0.11 eV. Unless it is said below, a deep level stays put while those edges move, so its depth changes by that edge's shift.", "At a charge of 0 and −1 the hole has a wide orbital made of the band's own states, so that hole's energy is counted from the valence-band top, and moves with it from r²SCAN to HSE06. It isn't clear whether one of its orbitals shifts with a band edge from r²SCAN to HSE06, which leaves its donor level and its acceptor level unsettled.", "At a charge of 0, its 8 nearest Se (at first 2.71 to 2.88 Å away) move by up to 0.3 Å outwards. At a charge of −1, with one unpaired electron and 44% of the atoms' spin on two Se, its 8 nearest Se (at first 2.71 to 2.88 Å away) move by up to 0.3 Å outwards. At a charge of −2, its 8 nearest Se (at first 2.71 to 2.88 Å away) move by up to 0.3 Å outwards.", "At a charge of +2 it or the atoms near it can rearrange, but the best such structure that was found misses being stable by 0.51 eV where it comes nearest: its 8 nearest Se (at first 2.71 to 2.88 Å away) move by up to 0.4 Å outwards and 0.5 Å inwards.", "The following capture's numbers are only for information, and aren't settled, since a carrier has a wide orbital, which so small a cell confines. At a charge of −2 the defect can capture a hole from the valence-band top, which frees 0.57 eV. The atoms then move, by 2.6 amu^½ Å in mass-weighted distance, and give 0.12 eV to phonons, so the emission peaks at 0.45 eV. Of that relaxation, 0.04 eV is the correction for the cell's size, mostly for the ions' polarisation beyond it. The motion and its forces are only those within the cell. By the forces that set off that motion, the phonons' mean energy is 17 meV, and so the Huang–Rhys factor is 7.0. That makes the band 0.11 eV wide at half its height in the cold, and 0.19 eV at 300 K. The two states' parabolas cross 0.42 eV up, which is the classical barrier to capture without light. Any error in HSE06's gap passes into these energies.", "A separate search, for the crystal's neutral vacancies, which our DFT code relaxed from a learned potential's guesses, found this defect lower, with a formation energy at the valence-band top of 1.54 eV at a charge of 0. So which charges are stable isn't settled, nor is any level or energy that this undercuts.", "These numbers aren't settled, and are only for information. The charges that came out stable are 0, −1 and −2. With the Fermi level at the valence-band top, the formation energy came out at 3.70 eV at a charge of +2, 3.26 eV at +1 and 3.19 eV at 0. Counted from the valence-band top, the runs put the level (0/−1) at 0.20 eV and the level (−1/−2) at 0.57 eV. In mid-gap the formation energy came out at 2.92 eV.", "With the Fermi level at the valence-band top, the formation energy is 6.95 eV at a charge of −4. By these runs that charge is never stable, and in a larger cell the defect may not keep it.", "The size correction reaches 1.9 eV, so the energy at a charge of −3 is less sure.", "The remaining notes are on the crystal's structure and ground state.", "At its size, the gap in r²SCAN+rVV10 is typically 20 to 40% too narrow, by our tests, and can be under half the real one."]}, "run_times": {"this_property": ["Our DFT code, r²SCAN single point, 2 runs (8 atoms): 7 s (48 k-points) and 14 s (210 k-points) on 4 vCPUs (AMD EPYC).", "Our DFT code, r²SCAN single point with band energies (8 atoms, 126 k-points, bands at 191 k-points): 7 s on 16 vCPUs (AMD EPYC).", "Our DFT code, r²SCAN single point with band energies, 3 runs (8 atoms): from 10 s (126 k-points, bands at 19 k-points) to 12 s (126 k-points, bands at 24 k-points) on 4 vCPUs (AMD EPYC), summing to 33 s.", "Our DFT code, HSE06 single point with band energies (8 atoms, 80 k-points, bands at 4 k-points): 2.0 min on 16 vCPUs (Intel Xeon).", "Our DFT code, r²SCAN DFPT Γ-point phonons, permittivity and Born charges with their ground state (8 atoms, 126 k-points, 840-point k-mesh for the density and further k-points of its own for the field's response): 11 min on 16 vCPUs (AMD EPYC).", "pydefect, finite-size charge corrections, 25 runs: 2 to 3 s each on 4 vCPUs (AMD EPYC), summing to 51 s.", "Its runs, timed or not, include those on the perfect crystal, and any on an element, but not those behind its hull of competing phases."]}}